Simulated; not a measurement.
{"series": "ZrO2 with 1 X on cation sites and 1 uncompensated anion vacancy, in a cell of 32 formula units, stress-free", "what_changes": "the element X", "about": "These values are gathered from the members' own records, and the series may have further members that aren't given here. A pair of members is compared in the methods that have both. The methods disagree on it if two put it in opposite orders, each by more than any stated margin, and it's otherwise too close to tell if one is within that margin. Signs are counted likewise. A percentage is null where the mean size is within the margin. Agreement between methods doesn't show that they're right.", "quantities": [{"quantity": "the monoclinic (P2₁/c) phase's energy over the polar phase's, in meV per formula unit", "methods_and_checks": ["DFT, from structures that the learned potential PET-MAD proposed. Each semilocal functional has its own relaxations, and any other method is a single point on those of r²SCAN+rVV10. The nearest checks against measurements follow, for r²SCAN+rVV10. The tetragonal phase's energy over the monoclinic's at 0 K, against the heats of that change in hot HfO2 and ZrO2: 28% too high on 2 values (mark 30%); the change is 98% off. This missed our marks. Whether the dopants with which one lab found a high remanent polarisation (Y, La, Sr, Ba, Nd, Sm and Er) favour polar over monoclinic HfO2, at 6.25%, more than those with a low one (Al, Ga, In, Mg, Co and Ni): 42 of 42 pairs go the right way. This met our marks. The order within either group wasn't tested. Which way HfO2's phases move with more Y, Sr, Ba, Mg or Ce, against experiment: 5 of 6 go the right way. This met our marks. The wrong one is Mg's."], "members": [{"member": "Si", "r²SCAN+rVV10": -14.3, "r²SCAN": -32.3, "PBEsol": -32.6, "LDA": -17.7, "HSE06": -47.4}, {"member": "Ge", "r²SCAN+rVV10": -23.3, "r²SCAN": -39.2, "PBEsol": -41.4, "LDA": -28.6, "HSE06": -51.0}, {"member": "Sn", "r²SCAN+rVV10": -22.5, "r²SCAN": -36.7, "PBEsol": -39.7, "LDA": -28.0, "HSE06": -46.6}], "agreement": {"margin": 2.0, "all methods": {"on_each_member's_sign": {"agree": 3, "disagree": 0}, "on_each_pair's_order": {"agree": 1, "disagree": 0, "too_close_to_tell": 2}}, "r²SCAN against r²SCAN+rVV10": {"on_each_member's_sign": {"agree": 3, "disagree": 0}, "on_each_pair's_order": {"agree": 2, "disagree": 0, "too_close_to_tell": 1}, "mean_difference": -16.0, "mean_absolute_difference_as_percent_of_the_mean_size": 80.0, "mean_absolute_difference_in_changes_between_members_as_percent_of_their_mean_size": 42.2}, "PBEsol against r²SCAN+rVV10": {"on_each_member's_sign": {"agree": 3, "disagree": 0}, "on_each_pair's_order": {"agree": 2, "disagree": 0, "too_close_to_tell": 1}, "mean_difference": -17.9, "mean_absolute_difference_as_percent_of_the_mean_size": 89.2, "mean_absolute_difference_in_changes_between_members_as_percent_of_their_mean_size": 12.2}, "LDA against r²SCAN+rVV10": {"on_each_member's_sign": {"agree": 3, "disagree": 0}, "on_each_pair's_order": {"agree": 2, "disagree": 0, "too_close_to_tell": 1}, "mean_difference": -4.73, "mean_absolute_difference_as_percent_of_the_mean_size": 23.6, "mean_absolute_difference_in_changes_between_members_as_percent_of_their_mean_size": 23.3}, "HSE06 against r²SCAN+rVV10": {"on_each_member's_sign": {"agree": 3, "disagree": 0}, "on_each_pair's_order": {"agree": 1, "disagree": 0, "too_close_to_tell": 2}, "mean_difference": -28.3, "mean_absolute_difference_as_percent_of_the_mean_size": 141.3, "mean_absolute_difference_in_changes_between_members_as_percent_of_their_mean_size": 100.0}}}, {"quantity": "the tetragonal (P4₂/nmc) phase's energy over the polar phase's, in meV per formula unit", "methods_and_checks": ["DFT, from structures that the learned potential PET-MAD proposed. Each semilocal functional has its own relaxations, and any other method is a single point on those of r²SCAN+rVV10. The nearest checks against measurements follow, for r²SCAN+rVV10. The tetragonal phase's energy over the monoclinic's at 0 K, against the heats of that change in hot HfO2 and ZrO2: 28% too high on 2 values (mark 30%); the change is 98% off. This missed our marks. Whether the dopants with which one lab found a high remanent polarisation (Y, La, Sr, Ba, Nd, Sm and Er) favour polar over monoclinic HfO2, at 6.25%, more than those with a low one (Al, Ga, In, Mg, Co and Ni): 42 of 42 pairs go the right way. This met our marks. The order within either group wasn't tested. Which way HfO2's phases move with more Y, Sr, Ba, Mg or Ce, against experiment: 5 of 6 go the right way. This met our marks. The wrong one is Mg's."], "members": [{"member": "Si", "r²SCAN+rVV10": -7.5, "r²SCAN": -3.9, "PBEsol": -2.4, "LDA": -18.6, "HSE06": -3.0}, {"member": "Ge", "r²SCAN+rVV10": 6.7, "r²SCAN": 11.9, "PBEsol": 9.5, "LDA": -7.8, "HSE06": 13.9}, {"member": "Sn", "r²SCAN+rVV10": 17.9, "r²SCAN": 21.6, "PBEsol": 18.3, "LDA": 2.7, "HSE06": 22.5}], "agreement": {"margin": 2.0, "all methods": {"on_each_member's_sign": {"agree": 2, "disagree": 1}, "on_each_pair's_order": {"agree": 3, "disagree": 0}}, "r²SCAN against r²SCAN+rVV10": {"on_each_member's_sign": {"agree": 3, "disagree": 0}, "on_each_pair's_order": {"agree": 3, "disagree": 0}, "mean_difference": 4.17, "mean_absolute_difference_as_percent_of_the_mean_size": 38.9, "mean_absolute_difference_in_changes_between_members_as_percent_of_their_mean_size": 6.3}, "PBEsol against r²SCAN+rVV10": {"on_each_member's_sign": {"agree": 3, "disagree": 0}, "on_each_pair's_order": {"agree": 3, "disagree": 0}, "mean_difference": 2.77, "mean_absolute_difference_as_percent_of_the_mean_size": 25.9, "mean_absolute_difference_in_changes_between_members_as_percent_of_their_mean_size": 18.5}, "LDA against r²SCAN+rVV10": {"on_each_member's_sign": {"agree": 2, "disagree": 1}, "on_each_pair's_order": {"agree": 3, "disagree": 0}, "mean_difference": -13.6, "mean_absolute_difference_as_percent_of_the_mean_size": 127.1, "mean_absolute_difference_in_changes_between_members_as_percent_of_their_mean_size": 16.1}, "HSE06 against r²SCAN+rVV10": {"on_each_member's_sign": {"agree": 3, "disagree": 0}, "on_each_pair's_order": {"agree": 3, "disagree": 0}, "mean_difference": 5.43, "mean_absolute_difference_as_percent_of_the_mean_size": 50.8, "mean_absolute_difference_in_changes_between_members_as_percent_of_their_mean_size": 10.6}}}, {"quantity": "the polar phase's gap, in eV", "methods_and_checks": ["DFT, from structures that the learned potential PET-MAD proposed. Each semilocal functional has its own relaxations, and any other method is a single point on those of r²SCAN+rVV10. The gap counts a defect's level. The nearest checks against measurements follow. The HSE06 gap, against a film of Hf0.5Zr0.5O2: 6% too high on 1 value (mark 10%). This met our marks."], "members": [{"member": "Si", "r²SCAN+rVV10": 1.32, "r²SCAN": 1.34, "PBEsol": 0.97, "LDA": 0.91, "HSE06": 1.95}, {"member": "Ge", "r²SCAN+rVV10": 2.95, "r²SCAN": 3.0, "PBEsol": 2.56, "LDA": 2.49, "HSE06": 3.69}, {"member": "Sn", "r²SCAN+rVV10": 2.91, "r²SCAN": 2.92, "PBEsol": 2.53, "LDA": 2.5, "HSE06": 3.58}], "agreement": {"margin": 0.03, "all methods": {"on_each_member's_sign": {"agree": 3, "disagree": 0}, "on_each_pair's_order": {"agree": 2, "disagree": 0, "too_close_to_tell": 1}}, "r²SCAN against r²SCAN+rVV10": {"on_each_member's_sign": {"agree": 3, "disagree": 0}, "on_each_pair's_order": {"agree": 3, "disagree": 0}, "mean_difference": 0.0267, "mean_absolute_difference_as_percent_of_the_mean_size": 1.1, "mean_absolute_difference_in_changes_between_members_as_percent_of_their_mean_size": 2.5}, "PBEsol against r²SCAN+rVV10": {"on_each_member's_sign": {"agree": 3, "disagree": 0}, "on_each_pair's_order": {"agree": 2, "disagree": 0, "too_close_to_tell": 1}, "mean_difference": -0.373, "mean_absolute_difference_as_percent_of_the_mean_size": 15.6, "mean_absolute_difference_in_changes_between_members_as_percent_of_their_mean_size": 2.5}, "LDA against r²SCAN+rVV10": {"on_each_member's_sign": {"agree": 3, "disagree": 0}, "on_each_pair's_order": {"agree": 2, "disagree": 0, "too_close_to_tell": 1}, "mean_difference": -0.427, "mean_absolute_difference_as_percent_of_the_mean_size": 17.8, "mean_absolute_difference_in_changes_between_members_as_percent_of_their_mean_size": 3.1}, "HSE06 against r²SCAN+rVV10": {"on_each_member's_sign": {"agree": 3, "disagree": 0}, "on_each_pair's_order": {"agree": 3, "disagree": 0}, "mean_difference": 0.68, "mean_absolute_difference_as_percent_of_the_mean_size": 28.4, "mean_absolute_difference_in_changes_between_members_as_percent_of_their_mean_size": 6.7}}}, {"quantity": "the barrier to uniform reversal by the tetragonal structure, in meV per formula unit", "methods_and_checks": ["DFT, from structures that the learned potential PET-MAD proposed. Each semilocal functional has its own relaxations, and any other method is a single point on those of r²SCAN+rVV10. A barrier is its top over the starting state, so it leaves out the larger climb from any lower structure on the way. Barriers have no measured values. The nearest checks against measurements follow, for r²SCAN+rVV10. The steepest slope of a uniform reversal's energy against its polarisation, on the route where it's least, against the coercive fields along c of (111) HfO2 films with Ce, Y or Zr: 7.7 times as large on 5 values (mark 50%). This missed our marks. Films switch by nuclei and moving walls."], "members": [{"member": "Si", "r²SCAN+rVV10": 22.8, "r²SCAN": 19.6, "PBEsol": 27.8, "LDA": 29.8, "HSE06": 19.2}, {"member": "Ge", "r²SCAN+rVV10": 33.6, "r²SCAN": 32.6, "PBEsol": 34.6, "LDA": 33.5, "HSE06": 32.4}, {"member": "Sn", "r²SCAN+rVV10": 40.0, "r²SCAN": 38.1, "PBEsol": 39.4, "LDA": 38.2, "HSE06": 37.5}], "agreement": {"margin": 2.0, "all methods": {"on_each_member's_sign": {"agree": 3, "disagree": 0}, "on_each_pair's_order": {"agree": 3, "disagree": 0}}, "r²SCAN against r²SCAN+rVV10": {"on_each_member's_sign": {"agree": 3, "disagree": 0}, "on_each_pair's_order": {"agree": 3, "disagree": 0}, "mean_difference": -2.03, "mean_absolute_difference_as_percent_of_the_mean_size": 6.3, "mean_absolute_difference_in_changes_between_members_as_percent_of_their_mean_size": 12.8}, "PBEsol against r²SCAN+rVV10": {"on_each_member's_sign": {"agree": 3, "disagree": 0}, "on_each_pair's_order": {"agree": 3, "disagree": 0}, "mean_difference": 1.8, "mean_absolute_difference_as_percent_of_the_mean_size": 6.8, "mean_absolute_difference_in_changes_between_members_as_percent_of_their_mean_size": 32.6}, "LDA against r²SCAN+rVV10": {"on_each_member's_sign": {"agree": 3, "disagree": 0}, "on_each_pair's_order": {"agree": 3, "disagree": 0}, "mean_difference": 1.7, "mean_absolute_difference_as_percent_of_the_mean_size": 9.2, "mean_absolute_difference_in_changes_between_members_as_percent_of_their_mean_size": 51.2}, "HSE06 against r²SCAN+rVV10": {"on_each_member's_sign": {"agree": 3, "disagree": 0}, "on_each_pair's_order": {"agree": 3, "disagree": 0}, "mean_difference": -2.43, "mean_absolute_difference_as_percent_of_the_mean_size": 7.6, "mean_absolute_difference_in_changes_between_members_as_percent_of_their_mean_size": 14.0}}}, {"quantity": "the barrier to uniform reversal across the cation planes, in meV per formula unit", "methods_and_checks": ["DFT, from structures that the learned potential PET-MAD proposed. Each semilocal functional has its own relaxations, and any other method is a single point on those of r²SCAN+rVV10. A barrier is its top over the starting state, so it leaves out the larger climb from any lower structure on the way. Barriers have no measured values. The nearest checks against measurements follow, for r²SCAN+rVV10. The steepest slope of a uniform reversal's energy against its polarisation, on the route where it's least, against the coercive fields along c of (111) HfO2 films with Ce, Y or Zr: 7.7 times as large on 5 values (mark 50%). This missed our marks. Films switch by nuclei and moving walls."], "members": [{"member": "Si", "r²SCAN+rVV10": 141.2, "r²SCAN": 152.1, "PBEsol": 137.4, "LDA": 131.3, "HSE06": 172.1}, {"member": "Ge", "r²SCAN+rVV10": 125.7, "r²SCAN": 137.8, "PBEsol": 129.2, "LDA": 125.3, "HSE06": 157.4}, {"member": "Sn", "r²SCAN+rVV10": 121.0, "r²SCAN": 134.0, "PBEsol": 126.0, "LDA": 121.7, "HSE06": 154.3}], "agreement": {"margin": 2.0, "all methods": {"on_each_member's_sign": {"agree": 3, "disagree": 0}, "on_each_pair's_order": {"agree": 3, "disagree": 0}}, "r²SCAN against r²SCAN+rVV10": {"on_each_member's_sign": {"agree": 3, "disagree": 0}, "on_each_pair's_order": {"agree": 3, "disagree": 0}, "mean_difference": 12.0, "mean_absolute_difference_as_percent_of_the_mean_size": 9.3, "mean_absolute_difference_in_changes_between_members_as_percent_of_their_mean_size": 10.4}, "PBEsol against r²SCAN+rVV10": {"on_each_member's_sign": {"agree": 3, "disagree": 0}, "on_each_pair's_order": {"agree": 3, "disagree": 0}, "mean_difference": 1.57, "mean_absolute_difference_as_percent_of_the_mean_size": 3.2, "mean_absolute_difference_in_changes_between_members_as_percent_of_their_mean_size": 43.6}, "LDA against r²SCAN+rVV10": {"on_each_member's_sign": {"agree": 3, "disagree": 0}, "on_each_pair's_order": {"agree": 3, "disagree": 0}, "mean_difference": -3.2, "mean_absolute_difference_as_percent_of_the_mean_size": 2.8, "mean_absolute_difference_in_changes_between_members_as_percent_of_their_mean_size": 52.5}, "HSE06 against r²SCAN+rVV10": {"on_each_member's_sign": {"agree": 3, "disagree": 0}, "on_each_pair's_order": {"agree": 3, "disagree": 0}, "mean_difference": 32.0, "mean_absolute_difference_as_percent_of_the_mean_size": 24.7, "mean_absolute_difference_in_changes_between_members_as_percent_of_their_mean_size": 11.9}}}, {"quantity": "the barrier on the lowest free path found, in meV per formula unit", "methods_and_checks": ["DFT, from structures that the learned potential PET-MAD proposed. Each semilocal functional has its own relaxations, and any other method is a single point on those of r²SCAN+rVV10. A barrier is its top over the starting state, so it leaves out the larger climb from any lower structure on the way. On a free path the rows of atoms needn't reverse in step, so its barrier depends on the cell's size. The main method is r²SCAN+rVV10. The other methods have only the saddle that is highest in the main one. Barriers have no measured values. The nearest checks against measurements follow, for r²SCAN+rVV10. The steepest slope of a uniform reversal's energy against its polarisation, on the route where it's least, against the coercive fields along c of (111) HfO2 films with Ce, Y or Zr: 7.7 times as large on 5 values (mark 50%). This missed our marks. Films switch by nuclei and moving walls."], "members": [{"member": "Si", "note": "No value, for a reason that its own record gives."}, {"member": "Ge", "r²SCAN+rVV10": 28.1, "r²SCAN": 27.4, "PBEsol": 27.1, "LDA": 27.1, "HSE06": 26.9}, {"member": "Sn", "r²SCAN+rVV10": 34.9, "r²SCAN": 33.8, "PBEsol": 34.3, "LDA": 31.3, "HSE06": 33.1}], "agreement": {"margin": 2.0, "all methods": {"on_each_member's_sign": {"agree": 2, "disagree": 0}, "on_each_pair's_order": {"agree": 1, "disagree": 0}}, "r²SCAN against r²SCAN+rVV10": {"on_each_member's_sign": {"agree": 2, "disagree": 0}, "on_each_pair's_order": {"agree": 1, "disagree": 0}, "mean_difference": -0.9, "mean_absolute_difference_as_percent_of_the_mean_size": 2.9, "mean_absolute_difference_in_changes_between_members_as_percent_of_their_mean_size": 5.9}, "PBEsol against r²SCAN+rVV10": {"on_each_member's_sign": {"agree": 2, "disagree": 0}, "on_each_pair's_order": {"agree": 1, "disagree": 0}, "mean_difference": -0.8, "mean_absolute_difference_as_percent_of_the_mean_size": 2.5, "mean_absolute_difference_in_changes_between_members_as_percent_of_their_mean_size": 5.9}, "LDA against r²SCAN+rVV10": {"on_each_member's_sign": {"agree": 2, "disagree": 0}, "on_each_pair's_order": {"agree": 1, "disagree": 0}, "mean_difference": -2.3, "mean_absolute_difference_as_percent_of_the_mean_size": 7.3, "mean_absolute_difference_in_changes_between_members_as_percent_of_their_mean_size": 38.2}, "HSE06 against r²SCAN+rVV10": {"on_each_member's_sign": {"agree": 2, "disagree": 0}, "on_each_pair's_order": {"agree": 1, "disagree": 0}, "mean_difference": -1.5, "mean_absolute_difference_as_percent_of_the_mean_size": 4.8, "mean_absolute_difference_in_changes_between_members_as_percent_of_their_mean_size": 8.8}}}, {"quantity": "the polarisation that reverses by the tetragonal structure, in μC/cm²", "methods_and_checks": ["DFT, from structures that the learned potential PET-MAD proposed. Each semilocal functional has its own relaxations, and any other method is a single point on those of r²SCAN+rVV10. The nearest checks against measurements follow, for r²SCAN+rVV10. The polarisation by the tetragonal route, against spontaneous ones inferred from Y-doped HfO2 films: 12% off on 3 values (mark 20%). This met our marks. That polarisation, against √3 times the remanent one of (111) HfO2 films with Ce, Y or Zr: 2.1 times as large on 5 values (mark 20%); the changes are 46% off; 2 of 2 go the right way. This missed our marks. A remanent value counts only the part of a film that is polar and switches."], "members": [{"member": "Si", "r²SCAN+rVV10": 49.6, "r²SCAN": 47.3, "PBEsol": 50.7, "LDA": 53.0}, {"member": "Ge", "r²SCAN+rVV10": 47.3, "r²SCAN": 45.1, "PBEsol": 48.6, "LDA": 50.6}, {"member": "Sn", "r²SCAN+rVV10": 48.6, "r²SCAN": 46.2, "PBEsol": 49.4, "LDA": 51.5}], "agreement": {"margin": 0.3, "all methods": {"on_each_member's_sign": {"agree": 3, "disagree": 0}, "on_each_pair's_order": {"agree": 3, "disagree": 0}}, "r²SCAN against r²SCAN+rVV10": {"on_each_member's_sign": {"agree": 3, "disagree": 0}, "on_each_pair's_order": {"agree": 3, "disagree": 0}, "mean_difference": -2.3, "mean_absolute_difference_as_percent_of_the_mean_size": 4.7, "mean_absolute_difference_in_changes_between_members_as_percent_of_their_mean_size": 8.7}, "PBEsol against r²SCAN+rVV10": {"on_each_member's_sign": {"agree": 3, "disagree": 0}, "on_each_pair's_order": {"agree": 3, "disagree": 0}, "mean_difference": 1.07, "mean_absolute_difference_as_percent_of_the_mean_size": 2.2, "mean_absolute_difference_in_changes_between_members_as_percent_of_their_mean_size": 21.7}, "LDA against r²SCAN+rVV10": {"on_each_member's_sign": {"agree": 3, "disagree": 0}, "on_each_pair's_order": {"agree": 3, "disagree": 0}, "mean_difference": 3.2, "mean_absolute_difference_as_percent_of_the_mean_size": 6.6, "mean_absolute_difference_in_changes_between_members_as_percent_of_their_mean_size": 21.7}}}, {"quantity": "the polarisation that reverses across the cation planes, in μC/cm²", "methods_and_checks": ["DFT, from structures that the learned potential PET-MAD proposed. Each semilocal functional has its own relaxations, and any other method is a single point on those of r²SCAN+rVV10. The nearest checks against measurements follow, for r²SCAN+rVV10. The polarisation by the tetragonal route, against spontaneous ones inferred from Y-doped HfO2 films: 12% off on 3 values (mark 20%). This met our marks. That polarisation, against √3 times the remanent one of (111) HfO2 films with Ce, Y or Zr: 2.1 times as large on 5 values (mark 20%); the changes are 46% off; 2 of 2 go the right way. This missed our marks. A remanent value counts only the part of a film that is polar and switches."], "members": [{"member": "Si", "r²SCAN+rVV10": 70.5, "r²SCAN": 72.0, "PBEsol": 70.4, "LDA": 69.9}, {"member": "Ge", "r²SCAN+rVV10": 68.4, "r²SCAN": 70.0, "PBEsol": 67.8, "LDA": 67.5}, {"member": "Sn", "r²SCAN+rVV10": 66.0, "r²SCAN": 67.7, "PBEsol": 65.8, "LDA": 65.6}], "agreement": {"margin": 0.3, "all methods": {"on_each_member's_sign": {"agree": 3, "disagree": 0}, "on_each_pair's_order": {"agree": 3, "disagree": 0}}, "r²SCAN against r²SCAN+rVV10": {"on_each_member's_sign": {"agree": 3, "disagree": 0}, "on_each_pair's_order": {"agree": 3, "disagree": 0}, "mean_difference": 1.6, "mean_absolute_difference_as_percent_of_the_mean_size": 2.3, "mean_absolute_difference_in_changes_between_members_as_percent_of_their_mean_size": 4.4}, "PBEsol against r²SCAN+rVV10": {"on_each_member's_sign": {"agree": 3, "disagree": 0}, "on_each_pair's_order": {"agree": 3, "disagree": 0}, "mean_difference": -0.3, "mean_absolute_difference_as_percent_of_the_mean_size": 0.4, "mean_absolute_difference_in_changes_between_members_as_percent_of_their_mean_size": 11.1}, "LDA against r²SCAN+rVV10": {"on_each_member's_sign": {"agree": 3, "disagree": 0}, "on_each_pair's_order": {"agree": 3, "disagree": 0}, "mean_difference": -0.633, "mean_absolute_difference_as_percent_of_the_mean_size": 0.9, "mean_absolute_difference_in_changes_between_members_as_percent_of_their_mean_size": 11.1}}}]}